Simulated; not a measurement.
{"formula": "La2GeS5", "space_group": "P2_1/c", "property": "effective masses", "method": {"name": "r²SCAN without spin–orbit coupling or phonons, as the bare bands' conductivity masses, averaged over each edge's carriers at 300 K", "program": "The DFT code and BoltzTraP2 26.3.1", "known_error": "In our tests against HSE06 with spin–orbit coupling, r²SCAN's mean masses were 8% off for the electrons of 12 semiconductors and 13% off for the holes of nine, which were mostly too light."}, "notes": ["A carrier's mass is the harmonic mean over directions.", "The distance to the next band is the least at one k-point, among the states within 0.1 eV of the edge.", "Coordinates of k are in the reciprocal axes of the conventional cell.", "The remaining notes are on the crystal's structure and ground state.", "The gap in r²SCAN is typically 20 to 30% too narrow, by our tests."], "caution": "The crystal's structure or ground state is in some doubt; see the notes after the results.", "values": {"electron_mass_mₑ": 2.1, "electron_masses_by_direction_mₑ": {"along b": 1.4, "at 19° from the normal to the bc plane": 1.9, "at 19° from c": 5.3}, "electron_density_of_states_mass_mₑ": 2.5, "effective_density_of_conduction_states_at_300_K_per_cm3": 9.8e+19, "conduction_bottom_at": "zone-boundary point k = (0.5, 0, 0)", "distance_to_the_next_conduction_band_eV": 0.0, "hole_mass_mₑ": 1.1, "hole_masses_by_direction_mₑ": {"at 19° from [10−1]": 0.58, "along b": 1.4, "at 17° from [101]": 4.8}, "hole_density_of_states_mass_mₑ": 1.6, "effective_density_of_valence_states_at_300_K_per_cm3": 5e+19, "valence_top_at": "Γ", "distance_to_the_next_valence_band_eV": 0.08}, "structure": {"cell": {"a": 7.697, "b": 12.791, "c": 7.961, "beta": 101.33}, "sites": [["La", "4e", 0.1594, 0.1667, 0.1333], ["La", "4e", 0.2394, 0.5933, 0.0423], ["Ge", "4e", 0.338, 0.6166, 0.5921], ["S", "4e", 0.1297, 0.7054, 0.6966], ["S", "4e", 0.1365, 0.1206, 0.4979], ["S", "4e", 0.1713, 0.5272, 0.3823], ["S", "4e", 0.4198, 0.0068, 0.2827], ["S", "4e", 0.4641, 0.2319, 0.9511]], "relaxed_in": "r²SCAN", "starting_structure": "a measured one from the Crystallography Open Database"}, "ground_state": {"method": "r²SCAN", "program": "dft", "energy_above_hull_meV_per_atom": 0, "magnetic_order": "none"}, "notes_on_the_results": {"notes": ["The remaining notes are on the crystal's structure and ground state.", "Learned potentials relaxed some other structures of this formula and put them higher, and DFT didn't calculate them, so one may still be lower."]}, "run_times": {"this_property": ["r²SCAN single point with band energies, 6 runs (32 atoms, 12 k-points): from 25 s (bands at 32 k-points) to 2.0 min (bands at 320 k-points) on 16 vCPUs (AMD EPYC), summing to 9.3 min.", "BoltzTraP2, band interpolation and Boltzmann transport (32 atoms, 11 bands, 598 irreducible k-points): 14 s on 4 vCPUs (Intel Xeon).", "Together these used 2.5 vCPU-hours."]}}